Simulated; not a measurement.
{"reaction": "[WO₄]²⁻ + C₉H₇NO ⇌ [WO₃(C₉H₆NO)(OH)]²⁻", "what": "Exchange of hydroxide, oxide or water for C₉H₇NO, to give W(VI) with 1 × 8-hydroxyquinolinate, at a net charge of −2", "ligand": {"name": "8-hydroxyquinolinate", "as_a_neutral_molecule": "C₉H₇NO", "SMILES_without_its_movable_protons,_and_with_its_donors_numbered": "[O-:1]c1cccc2ccc[n:2]c12"}, "about": "An equilibrium in water at 25 °C and infinite dilution, of the sort that decides what wet etches, cleans and polishes dissolve and keep in solution. A complex here has one central atom, and is given in its lowest form found, with whatever number of bound waters that has. Ions and ligands are crossed to fill series, so many of these species would really precipitate, polymerise or react further, or form too slowly to be seen, and none of that is considered.", "series": ["Exchange of hydroxide, oxide or water for C₉H₇NO, to give M(VI) with 1 × 8-hydroxyquinolinate, at a net charge of −2", "Exchange of hydroxide, oxide or water for L, with a charge of 0, to give W(VI) with 1 × L, at a net charge of −2", "Exchange of hydroxide, oxide or water for C₉H₇NO, to give W(VI) with n × 8-hydroxyquinolinate, at a net charge of −2", "Exchange of hydroxide, oxide or water for C₉H₇NO, to give W(VI) with 1 × 8-hydroxyquinolinate, at a net charge of q"], "method": {"solvent": "There are two models of the water, both inside a continuum. The fuller one gives each solute 12 explicit outer waters, beyond any that are bound to its centre. The other has no outer waters. The continuum has no hydrogen bonds, and hydrates small or highly charged ions too weakly, so without outer waters a reaction that neutralises charge is often too favourable by many powers of ten.", "structures": "The learned potential OrbMol-v2, with a cheap continuum and corrections from DFT, searched the number of bound waters, the donors, the protons' places, the shape and the conformation. The lowest forms were then relaxed in B3LYP-D4 by PySCF, in C-PCM water with SMD's radii, with def2-SVP on H to F, def2-TZVP on heavier atoms (less the main groups' f functions), and diffuse functions on N, chalcogens and halogens. They were ranked by their free energy in ωB97M-V, the main method, less 8 kJ/mol for each bound water, which is our estimate of its gain from outer waters. The lowest was given outer waters, as were any close second and any likely form with one or two more bound waters, which may last only among outer ones. The lowest of those was then taken, by that method and the potential's vibrations, or by DFT's own where those were in doubt. It's used in every method. The model with no outer waters uses the form from which that cluster was begun, which needn't be its own lowest. Except under its clusters, a species is described below as it is with no outer waters.", "outer_waters": "The learned potential searched about 250 arrangements of the outer waters on that form, and B3LYP-D4 relaxed the whole of the likeliest cluster in which the solute keeps its protons and ligands. Its vibrations are from one-sided differences of DFT's forces, less the potential's estimate of their anharmonic error. A solute X has the chemical potential of X(H₂O)₁₂, less that of (H₂O)₁₂ at a twelfth of the liquid's concentration. One minimum so stands for the liquid's many arrangements. Bound waters may come off as it relaxes, which leaves more than 12 outer ones, and those further ones are subtracted at water's own chemical potential. The solute's conformation isn't searched again among the waters, so it may keep an inner hydrogen bond that they would really open. A free ligand, or an ion with only water's ligands, usually has the mean of two or three independent searches. Any CCSD(T) value with outer waters is ωB97M-V's, plus what CCSD(T) changes in the reaction without them, in which each proton is for this counted as H₃O⁺ less H₂O. There is none if a species has another form among the waters.", "free_energies": "All methods share the terms for nuclear motion: a rigid rotor with B3LYP-D4's unscaled harmonic vibrations, from differences of its forces, with Grimme's free-rotor entropy for modes under about 100 cm⁻¹. Small imaginary wavenumbers, which waters' nearly free turns often give, count as real. The terms include the spin's multiplicity and the symmetry number, which for a complex and its clusters is that of its donors on the nearest ideal polyhedron, halved if it's chiral and its ligand isn't. A linear complex has the whole molecule's, if that is larger. Other forms, conformers and orbital degeneracy aren't counted. Solutes are at 1 mol/L, and water is the pure liquid.", "stand_ins": "So it searched again, with a closed-shell element standing in for the centre, for the forms and outer waters of [WO₄]²⁻, and for the forms and outer waters of [WO₃(C₉H₆NO)(OH)]²⁻. DFT relaxed both results with the real element, and the second was taken if it was clearly lower or a new form.", "energies": "Final energies are single points by PySCF, in the def2-TZVPD basis with density fitting, in SMD's continuum of water at 25 °C, with SMD18's radii for Br and I and at least 2 Å for each metal. Elements past Kr have def2's scalar-relativistic core potentials, and there is no other relativity, no spin–orbit coupling and no counterpoise correction. The second continuum is C-PCM, with 1.2 times the van der Waals radii (1.32 Å for H, and at least 2.4 Å for metals) and no surface tensions. The values in a vacuum are on the same structures. There most ions with two or more negative charges don't bind their last electrons, which only the basis holds in.", "water": "With outer waters, a water molecule's chemical potential is the step from (H₂O)₁₂ to (H₂O)₁₃, by the means of about 16 searches of each. Without them, it's that of one molecule in the continuum, at 55.34 mol/L.", "properties": "Charges, spins and Wiberg's bond orders are of ωB97M-V's orbitals in SMD, in intrinsic atomic orbitals that are built on the free atoms' Hartree–Fock orbitals. The frontier levels are that calculation's too, where the lowest empty one is often a diffuse state, and the dipole is about the centre of mass.", "tests": "Of 464 species that were searched again with twice the starts, 13 came out over 14 kJ/mol lower with outer waters, which is 2.5 powers of ten in a constant, and 13 as much higher. The largest fall was 25 kJ/mol. Of 925 searches of outer waters on ions that had several, 1 ended over 25 kJ/mol above their middle one, or the lower of two. Such a stray is left out, but wouldn't be noticed in a complex with a ligand, which nearly always has only one. In 189 reactions with no outer waters, ωB97M-V/def2-QZVPPD was 2.9 kJ/mol from the main method on average (4.2% of their free energies' mean size). In 189 reactions with no outer waters, ωB97M-V by Psi4 was 0.9 kJ/mol from the main method on average (1.3% of their free energies' mean size).", "runs": "The runs below include those on rival forms, whose warnings needn't apply to the forms that are used."}, "results": [{"model": "with 12 outer waters", "equation": "[WO₄]²⁻ + C₉H₇NO ⇌ [WO₃(C₉H₆NO)(OH)]²⁻", "known_error": "We found too few measured constants of this sort to check it. As a rough guide, this is the check of our binding constants. Against 553 binding constants that were measured, or follow from measured constants, ωB97M-V's values with 12 outer waters were 2.5 powers of ten off on average (50% of their mean size), with a mean error of +1.8.", "scatter": "Independent searches of one solute's outer waters scatter by about 6 kJ/mol, which here is a standard deviation of about 1.3 in the value.", "log₁₀ K of exchange": {"ωB97M-V": 5.1, "PBE0-D3(BJ)": 2.5, "r²SCAN-D4": 4.8}, "agreement": "The 3 methods agree in sign, and span 2.6, or 51% of ωB97M-V's value. They share the structures and the model of the water, whose errors aren't in that spread."}, {"model": "with no outer waters", "equation": "[WO₄]²⁻ + C₉H₇NO ⇌ [WO₃(C₉H₆NO)(OH)]²⁻", "known_error": "We found too few measured constants of this sort to check it. As a rough guide, this is the check of our binding constants. Against 553 binding constants that were measured, or follow from measured constants, ωB97M-V's values with no outer waters were 9.3 powers of ten off on average (185% of their mean size), with a mean error of +9.3.", "log₁₀ K of exchange": {"ωB97M-V": -2.3, "PBE0-D3(BJ)": -3.3, "r²SCAN-D4": -1.0, "LC-ωPBE-D3(BJ)": -2.0}, "agreement": "The 4 methods agree in sign, and span 2.3, or 100% of ωB97M-V's value. They share the structures and the model of the water, whose errors aren't in that spread.", "in_another_continuum": {"ωB97M-V in C-PCM": -1.6}}], "free_energy's_parts_kJ_per_mol": {"ωB97M-V energy in a vacuum": -80.6, "ωB97M-V SMD solvation": 49.2, "B3LYP-D4 nuclear motion, with spin and symmetry": 44.3, "total with no outer waters": 12.9, "ωB97M-V change to the model with outer waters": -41.8, "total with 12 outer waters": -28.9}, "species": [{"species": "[WO₄]²⁻", "spin": "singlet", "coordination_number": 4, "shape": "tetrahedral", "bonds_to_the_centre": [{"donor": "O", "B3LYP-D4_lengths_Å": [1.795, 1.795, 1.795, 1.795], "ωB97M-V_bond_orders": [1.31, 1.31, 1.31, 1.31]}], "ωB97M-V_charges_e": {"W": 1.99, "O, on average": -1.0}, "ωB97M-V_levels_eV": {"highest filled": -9.658, "lowest empty": 1.085}, "ωB97M-V_dipole_D": 0.0, "ωB97M-V_SMD_solvation_energy_kJ_per_mol": -933.3, "B3LYP-D4_zero_point_energy_kJ_per_mol": 28.0, "B3LYP-D4_symmetric_stretch_of_the_bonds_to_the_centre_cm⁻¹": 911, "symmetry_number": 12, "searched": {"relaxations by the learned potential": 528, "constitutions ranked by DFT": 23, "forms that DFT began to relax": 11}, "its_clusters_with_outer_waters": [{"hydrogen_bonds_given_to_the_outer_waters": 0, "hydrogen_bonds_taken_from_them": 8, "ωB97M-V_charge_on_them_e": -0.57, "B3LYP-D4_bonds_to_the_centre_Å": {"O": [1.791, 1.792, 1.795, 1.796]}, "ωB97M-V_chemical_potential_less_that_with_no_outer_waters_kJ_per_mol": -34.4}, {"hydrogen_bonds_given_to_the_outer_waters": 0, "hydrogen_bonds_taken_from_them": 8, "ωB97M-V_charge_on_them_e": -0.56, "B3LYP-D4_bonds_to_the_centre_Å": {"O": [1.782, 1.79, 1.794, 1.812]}, "ωB97M-V_chemical_potential_less_that_with_no_outer_waters_kJ_per_mol": -26.1}, {"hydrogen_bonds_given_to_the_outer_waters": 0, "hydrogen_bonds_taken_from_them": 9, "ωB97M-V_charge_on_them_e": -0.61, "B3LYP-D4_bonds_to_the_centre_Å": {"O": [1.78, 1.789, 1.802, 1.805]}, "ωB97M-V_chemical_potential_less_that_with_no_outer_waters_kJ_per_mol": -30.8}]}, {"species": "C₉H₇NO", "spin": "singlet", "the_ligands'_movable_protons_are_on": {"phenolic O": 1}, "most_positive_proton": {"on": "O", "ωB97M-V_charge_e": 0.407, "B3LYP-D4_bond_length_Å": 0.98}, "ωB97M-V_most_negative_donor's_charge_e": -0.56, "ωB97M-V_levels_eV": {"highest filled": -8.234, "lowest empty": 0.318}, "ωB97M-V_dipole_D": 4.21, "ωB97M-V_SMD_solvation_energy_kJ_per_mol": -22.0, "B3LYP-D4_zero_point_energy_kJ_per_mol": 367.7, "symmetry_number": 1, "searched": {"relaxations by the learned potential": 132, "constitutions ranked by DFT": 2, "forms that DFT began to relax": 4}, "its_clusters_with_outer_waters": [{"hydrogen_bonds_given_to_the_outer_waters": 1, "hydrogen_bonds_taken_from_them": 3, "ωB97M-V_charge_on_them_e": -0.1, "ωB97M-V_chemical_potential_less_that_with_no_outer_waters_kJ_per_mol": 27.9}, {"hydrogen_bonds_given_to_the_outer_waters": 1, "hydrogen_bonds_taken_from_them": 4, "ωB97M-V_charge_on_them_e": -0.1, "ωB97M-V_chemical_potential_less_that_with_no_outer_waters_kJ_per_mol": 25.1}, {"hydrogen_bonds_given_to_the_outer_waters": 1, "hydrogen_bonds_taken_from_them": 3, "ωB97M-V_charge_on_them_e": -0.1, "ωB97M-V_chemical_potential_less_that_with_no_outer_waters_kJ_per_mol": 20.0}]}, {"species": "[WO₃(C₉H₆NO)(OH)]²⁻", "spin": "singlet", "coordination_number": 6, "shape": "distorted octahedral", "opposite_each_other": ["O and OH", "O and phenolic O of C₉H₆NO", "O and ring N of C₉H₆NO"], "bonds_to_the_centre": [{"donor": "phenolic O of C₉H₆NO", "B3LYP-D4_lengths_Å": [2.182], "ωB97M-V_bond_orders": [0.35]}, {"donor": "ring N of C₉H₆NO", "B3LYP-D4_lengths_Å": [2.395], "ωB97M-V_bond_orders": [0.23]}, {"donor": "O", "B3LYP-D4_lengths_Å": [1.782, 1.784, 1.799], "ωB97M-V_bond_orders": [1.41, 1.41, 1.35]}, {"donor": "OH", "B3LYP-D4_lengths_Å": [2.093], "ωB97M-V_bond_orders": [0.49]}], "ωB97M-V_charges_e": {"W": 1.97, "C₉H₆NO": -0.56, "OH": -0.63, "O, on average": -0.92}, "most_positive_proton": {"on": "O", "ωB97M-V_charge_e": 0.368, "B3LYP-D4_bond_length_Å": 0.967}, "ωB97M-V_levels_eV": {"highest filled": -7.654, "lowest empty": 0.337}, "ωB97M-V_dipole_D": 19.4, "ωB97M-V_SMD_solvation_energy_kJ_per_mol": -906.1, "B3LYP-D4_zero_point_energy_kJ_per_mol": 397.6, "symmetry_number": 0.5, "searched": {"relaxations by the learned potential": 352, "constitutions ranked by DFT": 39, "forms that DFT began to relax": 18}, "B3LYP-D4_harmonic_wavenumbers_cm⁻¹": "51 87 118 134 164 183 212 222 236 239 282 300 321 334 352 383 437 469 486 502 514 574 615 622 664 714 753 761 770 782 811 816 865 888 902 923 975 1007 1025 1058 1076 1119 1141 1180 1243 1250 1322 1360 1410 1435 1444 1498 1542 1625 1635 1657 3176 3189 3191 3197 3198 3215 3823", "B3LYP-D4_atoms_Å": "W 0.000 0.000 0.000; O 0.884 -1.913 -0.564; C 2.190 -2.056 -0.658; C 2.824 -3.264 -0.955; C 4.233 -3.339 -1.045; C 5.041 -2.232 -0.847; C 4.441 -0.982 -0.544; C 5.164 0.221 -0.326; C 4.486 1.388 -0.040; C 3.073 1.367 0.032; N 2.375 0.262 -0.164; C 3.021 -0.901 -0.449; H 2.213 -4.155 -1.120; H 4.690 -4.304 -1.279; H 6.128 -2.301 -0.920; H 6.255 0.208 -0.388; H 5.016 2.326 0.131; H 2.509 2.275 0.257; O 0.284 0.224 -2.062; O -0.153 1.772 0.107; O 0.409 -0.438 1.696; O -1.665 -0.621 -0.158; H 0.550 -0.601 -2.489", "its_clusters_with_outer_waters": [{"hydrogen_bonds_given_to_the_outer_waters": 1, "hydrogen_bonds_taken_from_them": 8, "ωB97M-V_charge_on_them_e": -0.59, "B3LYP-D4_bonds_to_the_centre_Å": {"phenolic O of C₉H₆NO": [2.163], "ring N of C₉H₆NO": [2.357], "O": [1.776, 1.789, 1.811], "OH": [2.078]}, "ωB97M-V_chemical_potential_less_that_with_no_outer_waters_kJ_per_mol": -47.9}], "the_first_cluster's_B3LYP-D4_atoms_Å": "W 0.000 0.000 0.000; O 0.680 -1.942 -0.668; C 1.970 -2.235 -0.699; C 2.482 -3.482 -1.051; C 3.879 -3.706 -1.062; C 4.783 -2.713 -0.731; C 4.302 -1.428 -0.366; C 5.130 -0.331 -0.010; C 4.558 0.879 0.326; C 3.151 1.007 0.316; N 2.357 0.001 -0.007; C 2.897 -1.200 -0.349; H 1.793 -4.285 -1.321; H 4.245 -4.697 -1.344; H 5.860 -2.896 -0.746; H 6.215 -0.458 -0.009; H 5.169 1.740 0.601; H 2.670 1.950 0.578; O 0.426 0.355 -2.002; O 0.058 1.753 0.278; O 0.242 -0.633 1.679; O -1.721 -0.388 -0.293; H 0.581 -0.444 -2.546; O -1.539 1.426 -3.448; H -0.789 1.093 -2.876; H -1.126 2.037 -4.075; O 0.972 2.726 2.664; H 1.447 1.934 3.005; H 0.646 2.431 1.778; O -1.472 -4.268 1.639; H -0.590 -3.932 1.953; H -1.676 -5.040 2.186; O -1.067 -3.986 -1.114; H -1.290 -4.231 -0.190; H -0.406 -3.258 -0.998; O 2.060 0.255 3.433; H 2.935 0.126 3.038; H 1.422 -0.126 2.768; O 0.884 -3.136 2.357; H 1.572 -3.420 1.736; H 0.671 -2.198 2.089; O -3.070 -1.935 1.594; H -2.592 -1.379 0.938; H -2.547 -2.763 1.640; O 2.421 1.945 -2.842; H 3.237 1.600 -2.452; H 1.702 1.352 -2.488; O 0.682 -1.814 -3.866; H 0.689 -2.603 -3.304; H -0.272 -1.670 -4.093; O -1.950 -1.190 -4.362; H -2.355 -1.577 -3.545; H -1.862 -0.233 -4.146; O -2.938 -2.158 -1.989; H -2.361 -2.920 -1.738; H -2.592 -1.443 -1.402; O -1.277 2.915 4.222; H -1.110 3.645 4.836; H -0.458 2.862 3.667"}], "run_times": ["a search by a learned potential (OrbMol-v2, with a cheap continuum), with single points by B3LYP-D4 in C-PCM water in PySCF, 3 runs (3 to 18 atoms): 18 to 167 s each on 8 vCPUs (AMD EPYC).", "relaxation of the likeliest forms by B3LYP-D4 in C-PCM water, in PySCF, 5 runs (3 to 8 atoms): 17 to 74 s each on 4 vCPUs (AMD EPYC).", "a search by a learned potential (OrbMol-v2, with a cheap continuum), with single points and forces by B3LYP-D4 in C-PCM water in PySCF, 2 runs (14 to 29 atoms): 142 to 1,368 s each on 8 vCPUs (AMD EPYC).", "a search by a learned potential (OrbMol-v2, with a cheap continuum and a closed-shell stand-in for the centre), with single points by B3LYP-D4 in C-PCM water in PySCF (14 atoms): 41 s on 8 vCPUs (AMD EPYC).", "a search by a learned potential (OrbMol-v2, with a cheap continuum and a closed-shell stand-in for the centre), with single points and forces by B3LYP-D4 in C-PCM water in PySCF, 2 runs (14 to 29 atoms): 165 to 1,465 s each on 8 vCPUs (AMD EPYC).", "vibrations by B3LYP-D4 in C-PCM water, in PySCF, 2 runs (3 to 5 atoms): 5 to 69 s each on 4 vCPUs (AMD EPYC).", "def2-TZVPD single points in PySCF, in four functionals in SMD water, and in ωB97M-V also in C-PCM and a vacuum, 4 runs (3 to 18 atoms): 11 to 536 s each on 4 vCPUs (AMD EPYC).", "a search for forms with more bound waters by a learned potential (OrbMol-v2, with a cheap continuum), with single points by B3LYP-D4 in C-PCM water in PySCF, 2 runs (11 to 26 atoms): 37 to 104 s each on 8 vCPUs (AMD EPYC, Intel Xeon).", "a search of outer waters by a learned potential (OrbMol-v2, with a cheap continuum), 7 runs (41 to 59 atoms): 595 to 1,448 s each on 32 vCPUs (AMD EPYC, Intel Xeon).", "relaxation with outer waters by B3LYP-D4 in C-PCM water, in PySCF, 9 runs (41 to 54 atoms): 560 to 1,054 s each on 16 vCPUs (AMD EPYC, Intel Xeon).", "a search of outer waters by a learned potential (OrbMol-v2, with a cheap continuum), with a closed-shell stand-in for the centre, 4 runs (41 to 59 atoms): 392 to 995 s each on 32 vCPUs (AMD EPYC, Intel Xeon).", "vibrations with outer waters by B3LYP-D4 in C-PCM water, in PySCF, 12 runs (41 to 59 atoms): 1,348 to 3,099 s each on 32 vCPUs (AMD EPYC, Intel Xeon).", "def2-TZVPD single points in PySCF, in three functionals in SMD water, 3 runs (41 atoms): 569 to 736 s each on 16 vCPUs (AMD EPYC, Intel Xeon).", "relaxation of the likeliest forms by B3LYP-D4 in C-PCM water, in PySCF (18 atoms): 138 s on 8 vCPUs (AMD EPYC).", "vibrations by B3LYP-D4 in C-PCM water, in PySCF, 2 runs (18 to 23 atoms): 266 to 937 s each on 16 vCPUs (AMD EPYC).", "def2-TZVPD single points in PySCF, in three functionals in SMD water, 4 runs (54 to 59 atoms): 693 to 1,984 s each on 32 vCPUs (AMD EPYC, Intel Xeon).", "relaxation of the likeliest forms by B3LYP-D4 in C-PCM water, in PySCF, 2 runs (26 to 29 atoms): 713 to 930 s each on 16 vCPUs (AMD EPYC).", "def2-TZVPD single points in PySCF, in four functionals in SMD water, and in ωB97M-V also in C-PCM and a vacuum, 2 runs (23 atoms): 851 to 1,129 s each on 8 vCPUs (AMD EPYC, Intel Xeon).", "relaxation with outer waters by B3LYP-D4 in C-PCM water, in PySCF, 2 runs (59 atoms): 935 to 1,294 s each on 32 vCPUs (AMD EPYC)."]}